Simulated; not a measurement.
{"formula": "Rb2SeBr6", "space_group": "Fm-3m", "property": "effective masses", "method": {"name": "r²SCAN+rVV10 without spin–orbit coupling or phonons, as the bare bands' conductivity masses, averaged over each edge's carriers at 300 K", "program": "The DFT code and BoltzTraP2 26.3.1", "known_error": "In our tests against HSE06 with spin–orbit coupling, r²SCAN's mean masses were 8% off for the electrons of 12 semiconductors and 13% off for the holes of nine, which were mostly too light."}, "notes": ["The distance to the next band is the least at one k-point, among the states within 0.1 eV of the edge.", "Spin–orbit coupling splits a degenerate valence top, and in our tests on nine cubic crystals made the holes' density-of-states mass 1.8 times lighter.", "The remaining notes are on the crystal's structure and ground state.", "The gap of a halide in r²SCAN+rVV10 is typically 25 to 35% too narrow, by our tests."], "caution": "Some of these results are doubtful; see the notes after them.", "structure": {"cell": {"a": 10.466}, "sites": [["Rb", "8c", 0.25, 0.25, 0.25], ["Se", "4a", 0, 0, 0], ["Br", "24e", 0.2464, 0, 0]], "relaxed_in": "r²SCAN+rVV10", "starting_structure": "a calculated one, made by putting other elements into a structure from the Materials Project or the Crystallography Open Database and relaxing it with the learned potential PET-OMat"}, "values": {"electron_mass_mₑ": 0.37, "electron_density_of_states_mass_mₑ": 0.91, "effective_density_of_conduction_states_at_300_K_per_cm3": 2.2e+19, "conduction_bottom_at": "L", "distance_to_the_next_conduction_band_eV": 1.25, "hole_mass_mₑ": 1.5, "hole_density_of_states_mass_mₑ": 6.1, "effective_density_of_valence_states_at_300_K_per_cm3": 3.8e+20, "valence_top_at": "Γ", "distance_to_the_next_valence_band_eV": 0.0}, "ground_state": {"method": "r²SCAN+rVV10", "program": "dft", "energy_above_hull_meV_per_atom": 0, "magnetic_order": "none"}, "notes_on_the_results": {"notes": ["Three bands meet at the valence top, to within 5 meV.", "HSE06 puts the valence top at W, so the holes' masses may differ from these.", "The remaining notes are on the crystal's structure and ground state.", "The crystal's relaxation began in space group I4/m with 9 atoms in the primitive cell, and ended within 0.03 Å of the higher symmetry of space group Fm-3m."]}, "run_times": {"this_property": ["r²SCAN+rVV10 single point with band energies (9 atoms, 3×3×3 k-mesh, bands at 34 k-points): 14 s on 4 vCPUs (Intel Xeon).", "r²SCAN+rVV10 single point with band energies, 5 runs (9 atoms, 3×3×3 k-mesh): from 10 s (bands at 176 k-points) to 21 s (bands at 320 k-points) on 16 vCPUs (Intel Xeon), summing to 86 s.", "BoltzTraP2, band interpolation and Boltzmann transport (9 atoms, 5 bands, 677 irreducible k-points): 18 s on 4 vCPUs (AMD EPYC).", "Together these used 25 vCPU-minutes."]}}